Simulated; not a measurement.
{"formula": "HfPtAl", "space_group": "P-62m", "property": "optical response and colour of a metal", "method": {"name": "r²SCAN", "program": "dft", "known_error": "In our tests on 21 metals, its reflectance near 633 nm missed the measured one by 4 percentage points in the median, but by 19 to 28 in copper, TiN and AuAl₂, and in an earlier test by 38 in VN."}, "notes": ["The spectrum is that of independent particles, without local fields or spin–orbit coupling. The free electrons' damping isn't calculated, but taken as 0.1 eV. The transitions between bands are smeared by 0.1 eV, and their lifetimes, which would smooth peaks and dips, are left out.", "A reflectance is a flat surface's at normal incidence, and the colour is that of its mirror reflection in daylight. They and ε are means over polarisations. The film is free-standing and has that mean ε, and the sunlight is AM1.5G. The sphere is far smaller than the wavelength, and a value for a range is a mean over photon energy. The dip is the lowest clear local minimum from 390 to 750 nm, and its place is only rough.", "The lowest plasmon is taken as the first energy at which ε₁ rises through zero with an ε₂ under 2, or under 5 if that zero is sharp. The strongest peak of energy loss can lie far higher. Over 8 eV ε₁ often grazes zero, so the plasmon can be many eV wide, and another zero could have counted. Its energy hasn't been tested against measurement."], "structure": {"cell": {"a": 6.726, "c": 3.996}, "sites": [["Hf", "3f", 0.416, 0, 0], ["Pt", "1a", 0, 0, 0], ["Pt", "2d", "1/3", "2/3", 0.5], ["Al", "3g", 0.7523, 0, 0.5]], "relaxed_in": "r²SCAN", "starting_structure": "a calculated one from the Materials Project"}, "values": {"unscreened_plasma_energy_of_free_electrons_eV": 3.48, "least_unscreened_plasma_energy_over_polarisations_eV": 2.57, "polarisation_of_plasmon_and_onset": "along c", "lowest_plasmon_eV": 17.81, "interband_onset_eV": null, "reflectance_percent": {"450 nm": 51, "550 nm": 51, "633 nm": 53, "650 nm": 53}, "permittivity_at_633_nm": {"ε1": 4.2, "ε2": 22}, "dip_in_reflectance": {"wavelength_nm": 470, "reflectance_percent": 48}, "interband_ε2": {"0.5 eV": 41, "0.75 eV": 35, "1 eV": 37, "1.25 eV": 20, "1.5 eV": 28, "2 eV": 22, "3 eV": 15, "5 eV": 9.3}, "colour_CIELAB": {"L*": 77, "a*": 2, "b*": 0, "C*": 2}, "sunlight_absorbed_by_an_opaque_piece_percent": 44, "daylight_through_a_10_nm_film_percent": 22, "width_of_hyperbolic_range_eV": 0.0, "absorption_of_a_small_sphere_in_water_um2_per_um3": {"400 to 700 nm": 14, "700 to 1350 nm": 5.2}, "mean_interband_ε2_from_800_to_2500_nm": 31}, "ground_state": {"method": "r²SCAN", "program": "dft", "energy_above_hull_meV_per_atom": 9, "magnetic_order": "none"}, "notes_on_the_results": {"notes": ["The free electrons' plasma energy is 3.48 eV (2.6 across c and 4.8 along c). The plasmon is given for light polarised along c, where the crystal conducts best. That polarisation's ε₁ first rises through zero at 1.36 eV, but with an ε₂ of 11 that is too damped to count as a plasmon. The lowest zero that is sharp, or has little loss, is the plasmon at 17.81 eV.", "Up to 8 eV, the mean ε₂ of the transitions between bands has local peaks of 29 at 1.6 eV and 10 at 5.6 eV. For light polarised along c, the ε₂ of the transitions between bands is already over 1 at 0.3 eV, the lowest energy that is looked at, so no onset is given. A clear window, in which it stays under 1 just above the plasmon, is looked for only where the plasmon lies under 5 eV.", "At 633 nm, by axis, ε is 6.4 + 25i across c and −0.21 + 17i along c. Depending on the polarisation, it reflects 54% across c and 51% along c, a contrast of 3 points.", "Between 0.5 and 5 eV, a small sphere of it in water absorbs with its most prominent peak at 4.16 eV, where its cross-section for each volume is 47 μm² per μm³ and ε is −1.1 + 7.1i for the polarisation that absorbs most. The sphere's plasmon needs ε₁ near −3.5 and a small ε₂.", "From 0.37 eV to 1.35 eV, ε₁ is negative for one polarisation and positive for another, and that is the widest of several such stretches. But to count as hyperbolic it has to be larger in size than ε₂ in both, and no such range is 0.05 eV wide. Within that stretch it comes nearest at 0.72 eV, where ε is 23 + 36i across c and −28 + 38i along c.", "The remaining notes are on the crystal's structure and ground state.", "The crystal lies 9 meV per atom above another structure of this formula, one from the Materials Project in space group P-62c."]}, "run_times": {"this_property": ["r²SCAN single point with independent-particle optics (9 atoms, 539 k-points, 77 empty bands): 16 min on 16 vCPUs (AMD EPYC)."]}}